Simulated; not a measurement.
{"fragment": "CH3CHNCH3", "formula": "C3H7N", "face": "η₂-CuAl(001)", "about": "Part of a network of reactions for the thermal atomic layer deposition of CuAl on itself. The slab was cut from the crystal at rev-vdW-DF2's lattice (a = 12.064, b = 4.085, c = 6.914 Å), and is 11.3 Å thick, with its lowest 70% of atoms held and Al and Cu outermost. That cell is monoclinic, with β = 124.9°. In rev-vdW-DF2 it had the lowest surface energy of 43 endings of 6 low-index faces that aren't polar, each in its smallest cell, at chemical potentials midway between those of the film's equilibria with its two neighbouring solids. In rev-vdW-DF2's tests of this slab with Cl, CO and an adatom, a finer k-mesh than the energies' moved an energy of adsorption by up to 0.02 eV (1.6%), a wider cell (where the site was the same) by 0.01 eV (1.1%), and more held layers by 0.05 eV (3.6%), where the percentages are of those energies' mean size. The film is taken to be this form of the crystal, though it may grow in another, or be amorphous.", "method": "Plane-wave PAW DFT. rev-vdW-DF2 made the structures and vibrations, from starts that learned potentials proposed, and r²SCAN+rVV10, optB88-vdW and RPBE are single points on those structures. optB88-vdW is close kin to rev-vdW-DF2, so their agreement shows little, and RPBE has no dispersion, so it binds large fragments too weakly. A star marks what is adsorbed. Each fragment is alone in its cell on a clean face, where a film that grows is crowded and rough. Energies are electronic, with no zero-point energy unless they say so. The slab is Al60Cu55, with its lowest 80 atoms held, in a cell of 1.23 nm² by 30 Å, with a dipole correction. Its k-mesh is 2×2 shifted for structures and 3×3 shifted for energies, which are extrapolated from a Gaussian smearing of 0.2 eV. Each energy had a search for lower electronic states. rev-vdW-DF2's also tested for a magnet, and the other methods have spin only where it found one. Free molecules and solids were relaxed in rev-vdW-DF2 too, in cells and meshes of their own, and each method has one cutoff for them and the slab. Atoms count as bonded within 1.22 times the sum of their covalent radii plus 0.1 Å, and hollows of different stacking aren't told apart. Wavenumbers are with the slab held still, so by the reduced mass the stretch of a bond to one of its atoms is too low, by up to about half where that atom is much the lighter.", "search": "The learned potential PET-MAD relaxed 112 starts, which were made by docking it at random sites. It then tried 64 changes to the lowest. Another learned potential relaxed 144 more starts. DFT relaxed 5 of the proposed structures.", "known_errors": ["Against 9 binding energies of H, O and small molecules on Ru, Rh and Ir, derived from measurements, the mean absolute error was 0.33 eV (29% of the mean size) in rev-vdW-DF2, 0.49 (43%) in r²SCAN+rVV10, 0.33 (29%) in optB88-vdW and 0.29 (25%) in RPBE. In rev-vdW-DF2, all of them were too strong. RPBE's error is mostly that of NH₃ and two alkanes, which it binds too weakly or not at all. In rev-vdW-DF2, 7 differences between them of over 0.2 eV (0.61 on average) were 25% off, and 100% had the right sign. So rev-vdW-DF2 missed our pass mark (0.2 eV and 25%, with differences under 50% off and 85% right in sign). Trends between faces are barely tested. No measured case had a halogen, a precursor or a large ligand, or was on Mo or a compound.", "A random 75 early fragments were searched again, about three times as hard and from another seed. In rev-vdW-DF2 that found a state over 0.1 eV lower (3% of a mean formation energy) in 6 of them, by at most 0.8 eV. The larger ones among them had had about 50 to 65 starts on PET-MAD, where later ones have 112."], "adsorption_energy_eV": {"reaction": "CH3CHNCH3(g) → CH3CHNCH3*", "rev-vdW-DF2": -1.81, "r²SCAN+rVV10": -1.8, "optB88-vdW": -1.96, "RPBE": -0.78, "range": "1.18 eV, 74% of their mean size (0.16 eV without RPBE)", "signs": "agree"}, "formation_energy_eV": {"reaction": "3 CH4(g) + NH3(g) → CH3CHNCH3* + 4 H2(g)", "rev-vdW-DF2": 1.65, "r²SCAN+rVV10": 2.11, "optB88-vdW": 1.45, "RPBE": 3.02, "range": "1.57 eV, 76% of their mean size (0.66 eV without RPBE)", "signs": "agree"}, "desorption": {"about": "Whole, by detailed balance with an ideal gas, assuming that every collision sticks with no barrier, on 15 sites a nm². It may react sooner. The adsorbate's atoms vibrate harmonically on a rigid slab, with imaginary modes and those under 50 cm⁻¹ raised to that, which understates the entropy of what is loosely bound.", "°C": [200, 300, 400], "rev-vdW-DF2_zero_point_change_on_adsorbing_eV": 0.04, "free_energy_of_adsorption_at_10_Pa_eV": {"rev-vdW-DF2": [-0.4, -0.11, 0.17], "r²SCAN+rVV10": [-0.38, -0.1, 0.18], "optB88-vdW": [-0.55, -0.26, 0.02], "RPBE": [0.63, 0.91, 1.2]}, "log10_rate_constant_per_s": {"rev-vdW-DF2": [-0.2, 3.0, 5.2], "r²SCAN+rVV10": [-0.1, 3.1, 5.3], "optB88-vdW": [-1.8, 1.7, 4.1], "RPBE": [10.7, 12.0, 12.9], "range": [12.5, 10.3, 8.8], "range_without_RPBE": [1.7, 1.4, 1.2]}}, "in_rev-vdW-DF2": {"bonded": "C to 1 Al; N to 2 Al", "bonds_to_the_slab_Å": {"C5–Al(s)": [2.08], "N7–Al(s)": [2.0, 2.1]}, "own_bonds_Å": {"C1–C5": 1.53, "C5–N7": 1.51, "N7–C8": 1.48}, "bader_charge_e": -1.52, "bader_charges_e": {"C1": 0.01, "C5": -0.31, "N7": -1.45, "C8": 0.28}, "work_function_eV": {"clean": 4.09, "with_it": 3.86}, "largest_move_of_a_slab_atom_Å": 0.62, "wavenumbers_cm-1": "91 137 144 210 224 251 285 310 341 510 569 760 900 971 1011 1054 1084 1111 1154 1287 1348 1388 1423 1426 1443 1454 2846 2903 2907 2957 2963 2979 2981", "poses_and_their_eV_above_it_on_the_structures_mesh": [["C to 1 Al; N to 2 Al", 0.0], ["C to 1 Al; N to 2 Al", 0.02], ["C to 1 Al; N to 1 Al", 0.15], ["C to 1 Al; N to 1 Al", 0.21], ["N to 1 Al", 0.52]], "structure_Å": "C1 0.00 0.00 3.01; H2 0.15 -1.04 2.68; H3 0.55 0.14 3.96; H4 -1.07 0.11 3.24; C5 0.41 0.99 1.92; H6 0.28 2.02 2.31; N7 1.87 0.86 1.52; C8 2.77 1.02 2.69; H9 3.82 1.07 2.33; H10 2.69 0.17 3.38; H11 2.55 1.95 3.24; Al(s) -0.83 0.83 0.26; Al(s) 2.22 2.22 0.09; Al(s) 2.32 -0.79 0.30"}, "run_times": ["a search for a fragment's poses with the learned potential PET-MAD (126 atoms): 919 s on 16 vCPUs (AMD EPYC).", "relaxations with a learned potential, and not DFT (126 atoms): 18 s on one shared H100.", "rev-vdW-DF2 relaxation of a slab, 6 runs (115 to 126 atoms): 94 to 242 s each on 16 vCPUs (AMD EPYC, Intel Xeon).", "rev-vdW-DF2 single point on a slab, with a search for lower electronic states, 3 runs (115 to 126 atoms): 36 to 521 s each on 16 vCPUs (AMD EPYC).", "r²SCAN+rVV10 single point on a slab, with a search for lower electronic states, 2 runs (115 to 126 atoms): 228 to 249 s each on 16 vCPUs (AMD EPYC).", "optB88-vdW single point on a slab, with a search for lower electronic states, 2 runs (115 to 126 atoms): 63 to 135 s each on 16 vCPUs (AMD EPYC, Intel Xeon).", "RPBE single point on a slab, with a search for lower electronic states, 2 runs (115 to 126 atoms): 85 to 110 s each on 16 vCPUs (AMD EPYC, Intel Xeon).", "rev-vdW-DF2 force constants of an adsorbate by finite differences in the DFT code, 2 runs (126 atoms): 758 to 2,477 s each on 16 vCPUs (AMD EPYC, Intel Xeon)."]}